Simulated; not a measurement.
{"material": "amorphous SiO₂/largely crystalline HfO₂ with an oxide layer of 50% Hg and 50% Lu", "family": "dipole layers between amorphous silica and largely crystalline hafnia", "design": {"dopant": "Lu", "codopant": "Hg", "share": 50}, "added_cations_1e14_per_cm2": {"Hg": 3.63, "Lu": 3.63}, "method": "Learned potentials made this structure. NEP89 quenched the two films, and PET-MAD relaxed them, and then, with every mass set to 25 u, melted the middle of the stack at 5000 K, held it at 3200 K for 4.5 ps, cooled it to 1400 K in 9 ps and then to 100 K, and relaxed it. r²SCAN at 500 eV (PAW, Γ point, dipole correction) then relaxed it for up to 12 steps, towards 0.12 eV/Å. Atoms tagged 0 stayed where the potentials put them, and those tagged 2 moved as one body. The undoped stacks' and crystalline oxides' values were calculated beforehand in the DFT code, with the same PAW files. A threshold shift is the vacuum step of a blank, which is the same stack with a layer of HfO₂, less this stack's.", "check_against_measurements": "This method missed its check: for six elements, differences between mean shifts were 0.32 V off, where 0.25 was allowed and predicting no change gives 0.44. That supports a large change's direction, and not its size. The other quantities are unchecked. No measured shift was compared for Hg. No measured shift was compared for Lu.", "limits": "There is no silicon channel, gate metal or fixed charge, and the layer was put at the interface by hand. The potentials have no explicit long-range electrostatics. PET-MAD's energies favour large dipoles more than r²SCAN's do, so it probably exaggerates differences between layers. The slab's free faces can set its gap. The melt's height is fixed by an assumed volume for each oxide, which the added thickness mostly repeats.", "note": "This is one small glass. Its step scatters from glass to glass by 0.6 to 1.2 V, depending on the layer, so only the mean of many is a prediction. A state's shares are as the DFT code divides it among the atoms, and another division would give other shares.", "zero_of_the_shifts": "The blank only adds HfO₂ to HfO₂, which should shift nothing, yet its vacuum step lies 0.26 ± 0.05 V from that of the stack with no layer, for an unknown cause. So the zero of these shifts is unsure by about that much, and those from the blank were mostly more negative than the measured ones.", "left_out_of_the_mean_because": "the gap was under 0.2 eV", "r2SCAN": {"vacuum_step_hafnia_less_silica_eV": -2.186, "slab_gap_eV": 0.06, "highest_filled_state_shares": {"O": 0.91, "Si": 0.03, "Hf": 0.01, "Hg": 0.02, "Lu": 0.02}, "lowest_empty_state_shares": {"O": 0.57, "Si": 0.0, "Hf": 0.02, "Hg": 0.38, "Lu": 0.02}, "threshold_shift_V": 0.546, "largest_force_left_eV_per_angstrom": 0.253, "dopants": {"Hg": {"effective_coordination_number": 2.33, "oxygen_bond_angstrom": 2.081, "share_of_its_oxygens_on_Si": 0.12, "share_of_its_oxygens_on_Hf": 0.62}, "Lu": {"effective_coordination_number": 4.9, "oxygen_bond_angstrom": 2.165, "share_of_its_oxygens_on_Si": 0.63, "share_of_its_oxygens_on_Hf": 0.32}}, "Si_O_Si_bridges": 43, "oxygens_on_one_Si": 10, "O_O_bonds": 0}, "structure_from_the_learned_potentials": {"cell_angstrom": [10.5, 10.5, 29.0], "elements": "O O Si O Si O Si O O O O Si O Si O O Si O O O O O O Si O O O O Si O O O Si Si Si O O Si O O Si O Si O O Si Si O O Si O Si Si O Si Si O O O O O O O O O O O Si O O Si Si O O Hf Hf O O O Hf Hf O O O O Hf Hf O Hf O Hf Hf O O O O O O O Hf Hf O O O O O O O O O Hf Hf O O O Hf Hf O O Hf O Hf O O O O Hf O Hf Hf O Hf Hf O O O O O Hf O Hf O O O Hg O O O Lu O O Lu O O Hg Hg O O Lu O Hg Lu", "tags": "000011001110110101010000001100001000010110110011101011110100011001001010111221221112122122212111212211112111122112121222212221112221122212121221111111111111111111", "positions_angstrom": [[2.664, 7.051, 7.412], [5.564, 3.476, 7.884], [6.219, 0.589, 6.914], [2.446, 10.055, 8.824], [4.434, 1.896, 11.18], [7.54, 10.074, 10.18], [6.163, 3.412, 6.383], [1.375, 8.033, 5.379], [8.148, 8.282, 11.987], [6.694, 6.601, 9.897], [1.403, 9.827, 12.563], [8.824, 4.387, 7.201], [7.186, 3.646, 12.359], [7.633, 0.721, 13.78], [7.292, 1.156, 8.026], [0.815, 5.371, 10.243], [5.41, 6.345, 5.89], [4.08, 7.105, 9.752], [6.736, 7.254, 5.58], [0.554, 10.47, 10.204], [0.376, 8.959, 7.631], [8.032, 5.595, 7.881], [9.531, 3.603, 8.441], [0.558, 3.048, 8.463], [3.46, 4.846, 8.462], [6.916, 9.828, 6.179], [3.122, 0.904, 11.061], [5.617, 1.257, 10.248], [0.179, 8.973, 6.032], [4.008, 6.889, 5.196], [3.392, 2.081, 8.484], [5.607, 4.732, 5.566], [0.787, 4.006, 11.179], [7.649, 8.38, 6.371], [3.836, 6.4, 8.339], [9.908, 4.815, 6.061], [5.872, 1.86, 5.917], [1.556, 0.552, 11.4], [5.21, 6.528, 7.488], [1.155, 7.967, 9.922], [8.444, 2.863, 11.814], [7.77, 8.082, 7.982], [5.395, 7.075, 10.738], [9.288, 6.921, 9.794], [9.162, 8.438, 5.734], [3.307, 0.58, 7.861], [7.954, 6.806, 8.94], [0.884, 1.69, 12.294], [9.74, 3.825, 11.685], [0.934, 4.253, 5.955], [1.887, 4.208, 12.299], [4.21, 3.451, 8.747], [7.144, 1.061, 9.689], [6.733, 10.454, 12.686], [1.034, 9.348, 9.096], [7.052, 9.317, 11.551], [0.987, 2.714, 5.334], [4.283, 3.392, 10.384], [1.383, 4.032, 7.484], [1.86, 5.415, 5.322], [4.829, 0.07, 7.61], [1.098, 2.916, 9.962], [8.134, 2.131, 10.383], [2.594, 0.757, 6.406], [7.766, 3.491, 6.402], [8.78, 1.641, 12.951], [0.278, 0.039, 5.526], [2.464, 6.873, 5.792], [5.605, 8.592, 11.274], [0.528, 1.597, 7.715], [0.199, 6.821, 10.588], [1.073, 1.298, 6.185], [5.303, 1.839, 18.246], [6.977, 4.189, 16.598], [9.037, 5.128, 19.604], [2.368, 8.752, 23.384], [0.898, 8.755, 21.99], [1.678, 9.176, 18.731], [8.869, 8.763, 21.783], [2.37, 1.75, 23.383], [8.99, 8.911, 19.524], [10.163, 10.488, 20.16], [9.707, 7.042, 20.036], [1.222, 0.004, 23.804], [4.926, 3.577, 20.165], [2.369, 5.248, 23.381], [10.286, 3.502, 22.268], [2.3, 6.758, 19.589], [7.623, 5.254, 23.368], [3.667, 7.001, 23.754], [5.032, 7.003, 22.278], [3.664, 1.884, 19.547], [3.666, 0.002, 23.759], [4.605, 8.626, 18.157], [10.234, 1.772, 17.943], [4.817, 6.952, 20.214], [8.869, 1.753, 21.786], [6.843, 1.611, 14.8], [0.901, 5.251, 21.985], [5.03, 0.002, 22.28], [3.449, 5.21, 19.708], [7.291, 7.09, 16.951], [4.543, 10.479, 20.095], [4.668, 4.463, 14.581], [3.615, 8.756, 21.798], [9.723, 5.037, 17.719], [7.727, 0.395, 19.324], [7.843, 3.224, 19.255], [7.023, 7.858, 14.436], [6.144, 8.754, 21.984], [5.033, 3.502, 22.277], [8.487, 5.624, 16.276], [10.168, 3.537, 20.22], [6.147, 1.751, 21.991], [7.04, 8.519, 19.274], [10.288, 7.003, 22.266], [3.226, 8.522, 19.647], [8.92, 7.006, 23.736], [6.476, 0.001, 23.802], [7.622, 8.754, 23.369], [8.872, 5.255, 21.783], [5.913, 7.042, 18.455], [1.222, 3.503, 23.804], [8.918, 0.006, 23.746], [3.618, 1.75, 21.797], [9.413, 7.244, 15.33], [0.857, 0.085, 17.599], [8.712, 10.196, 14.516], [7.624, 1.752, 23.374], [10.284, 0.006, 22.271], [3.667, 3.498, 23.753], [6.014, 10.316, 18.486], [9.168, 1.78, 19.624], [6.147, 5.254, 21.983], [6.477, 3.506, 23.799], [1.225, 7.0, 23.799], [9.478, 9.266, 17.591], [8.917, 3.504, 23.739], [8.109, 8.794, 15.948], [3.618, 5.249, 21.797], [6.172, 3.752, 18.368], [0.9, 1.754, 21.989], [6.478, 7.005, 23.797], [6.648, 9.876, 16.712], [2.999, 4.271, 15.794], [8.296, 4.986, 14.423], [4.637, 2.437, 12.656], [7.122, 5.561, 19.18], [0.166, 0.525, 13.878], [3.221, 6.546, 13.957], [2.458, 3.549, 19.357], [6.577, 3.605, 14.397], [0.079, 6.955, 12.184], [2.477, 1.128, 18.219], [1.083, 3.447, 17.292], [2.194, 8.037, 13.12], [4.706, 5.307, 18.07], [5.143, 6.056, 11.922], [8.759, 6.807, 13.316], [1.063, 0.213, 15.688], [5.129, 7.254, 14.253], [3.901, 4.493, 12.56]]}, "structure_after_r2SCAN": {"cell_angstrom": [10.5, 10.5, 29.0], "elements": "O O Si O Si O Si O O O O Si O Si O O Si O O O O O O Si O O O O Si O O O Si Si Si O O Si O O Si O Si O O Si Si O O Si O Si Si O Si Si O O O O O O O O O O O Si O O Si Si O O Hf Hf O O O Hf Hf O O O O Hf Hf O Hf O Hf Hf O O O O O O O Hf Hf O O O O O O O O O Hf Hf O O O Hf Hf O O Hf O Hf O O O O Hf O Hf Hf O Hf Hf O O O O O Hf O Hf O O O Hg O O O Lu O O Lu O O Hg Hg O O Lu O Hg Lu", "tags": "000011001110110101010000001100001000010110110011101011110100011001001010111221221112122122212111212211112111122112121222212221112221122212121221111111111111111111", "positions_angstrom": [[2.664, 7.051, 7.412], [5.564, 3.476, 7.884], [6.219, 0.589, 6.914], [2.446, 10.055, 8.824], [4.491, 1.968, 11.195], [7.438, 9.994, 10.129], [6.163, 3.412, 6.383], [1.375, 8.033, 5.379], [8.139, 8.29, 11.979], [6.67, 6.575, 9.899], [1.538, 9.785, 12.481], [8.824, 4.387, 7.201], [7.183, 3.414, 12.319], [7.665, 0.62, 13.752], [7.292, 1.156, 8.026], [0.759, 5.402, 10.232], [5.41, 6.345, 5.89], [4.051, 7.08, 9.776], [6.736, 7.254, 5.58], [0.579, 10.52, 10.202], [0.376, 8.959, 7.631], [8.032, 5.595, 7.881], [9.531, 3.603, 8.441], [0.558, 3.048, 8.463], [3.46, 4.846, 8.462], [6.916, 9.828, 6.179], [3.194, 0.961, 11.079], [5.689, 1.346, 10.29], [0.179, 8.973, 6.032], [4.008, 6.889, 5.196], [3.392, 2.081, 8.484], [5.607, 4.732, 5.566], [0.728, 4.038, 11.143], [7.649, 8.38, 6.371], [3.836, 6.4, 8.339], [9.908, 4.815, 6.061], [5.872, 1.86, 5.917], [1.63, 0.572, 11.37], [5.21, 6.528, 7.488], [1.11, 7.999, 9.945], [8.5, 2.715, 11.789], [7.77, 8.082, 7.982], [5.372, 7.019, 10.744], [9.229, 6.931, 9.834], [9.162, 8.438, 5.734], [3.307, 0.58, 7.861], [7.927, 6.802, 8.928], [0.931, 1.639, 12.33], [9.707, 3.789, 11.698], [0.934, 4.253, 5.955], [1.774, 4.234, 12.313], [4.21, 3.451, 8.747], [7.168, 1.019, 9.668], [6.712, 10.434, 12.657], [1.022, 9.371, 9.089], [7.0, 9.282, 11.526], [0.987, 2.714, 5.334], [4.267, 3.428, 10.401], [1.383, 4.032, 7.484], [1.86, 5.415, 5.322], [4.829, 0.07, 7.61], [1.092, 2.933, 9.973], [8.27, 1.978, 10.364], [2.594, 0.757, 6.406], [7.766, 3.491, 6.402], [8.84, 1.501, 12.935], [0.278, 0.039, 5.526], [2.464, 6.873, 5.792], [5.562, 8.525, 11.332], [0.528, 1.597, 7.715], [0.15, 6.854, 10.588], [1.073, 1.298, 6.185], [5.039, 1.744, 18.14], [6.785, 3.996, 16.517], [8.82, 5.038, 19.562], [2.182, 8.682, 23.311], [0.711, 8.685, 21.918], [1.785, 9.571, 18.74], [8.682, 8.693, 21.71], [2.184, 1.68, 23.31], [8.752, 8.827, 19.509], [9.952, 10.41, 20.082], [9.498, 6.944, 19.945], [1.036, -0.067, 23.732], [4.7, 3.455, 20.065], [2.183, 5.178, 23.308], [10.099, 3.431, 22.195], [2.135, 6.793, 19.405], [7.436, 5.184, 23.295], [3.481, 6.931, 23.681], [4.846, 6.932, 22.205], [3.453, 1.849, 19.489], [3.48, -0.069, 23.686], [4.458, 8.562, 18.047], [9.806, 1.615, 17.835], [4.662, 6.873, 20.118], [8.682, 1.682, 21.713], [6.906, 1.53, 14.788], [0.714, 5.181, 21.912], [4.844, -0.068, 22.208], [3.257, 5.232, 19.666], [7.088, 6.941, 16.8], [4.329, 10.444, 19.988], [4.365, 4.267, 14.704], [3.428, 8.686, 21.725], [9.625, 4.81, 17.616], [7.472, 0.261, 19.337], [7.574, 3.15, 19.291], [6.962, 7.889, 14.331], [5.958, 8.683, 21.912], [4.847, 3.431, 22.205], [8.27, 5.436, 16.174], [9.961, 3.439, 20.111], [5.96, 1.68, 21.918], [6.839, 8.4, 19.159], [10.101, 6.932, 22.194], [3.133, 8.513, 19.591], [8.733, 6.936, 23.663], [6.29, -0.07, 23.73], [7.435, 8.684, 23.297], [8.686, 5.184, 21.71], [5.736, 6.957, 18.309], [1.036, 3.432, 23.732], [8.731, -0.065, 23.673], [3.432, 1.679, 21.724], [9.273, 7.045, 15.319], [0.535, 0.028, 17.524], [8.684, 10.053, 14.499], [7.438, 1.681, 23.301], [10.098, -0.065, 22.198], [3.48, 3.428, 23.681], [5.823, 10.225, 18.355], [8.876, 1.668, 19.587], [5.96, 5.184, 21.911], [6.291, 3.436, 23.726], [1.038, 6.93, 23.726], [9.38, 9.132, 17.586], [8.731, 3.434, 23.666], [8.025, 8.656, 15.889], [3.432, 5.178, 21.725], [5.973, 3.639, 18.275], [0.714, 1.683, 21.916], [6.292, 6.934, 23.725], [6.584, 9.783, 16.651], [2.884, 4.184, 16.089], [7.929, 4.948, 14.323], [4.676, 2.522, 12.698], [6.96, 5.473, 19.008], [0.154, 0.34, 13.765], [3.212, 6.487, 13.892], [2.238, 3.563, 19.538], [6.301, 3.397, 14.247], [0.038, 6.959, 12.196], [2.044, 1.571, 17.978], [0.789, 3.355, 17.697], [2.288, 8.011, 13.002], [4.495, 5.203, 17.986], [5.148, 5.981, 11.931], [8.675, 6.726, 13.232], [0.912, 0.074, 15.666], [5.091, 7.254, 14.186], [3.74, 4.553, 12.611]]}, "run_times": ["melt and quench of 2 cells with the learned potential PET-MAD, 64 runs (162 atoms): 2,402 to 5,779 s each on 4 vCPUs (AMD EPYC, Intel Xeon).", "r²SCAN relaxation, 122 runs (162 atoms): 155 to 1,559 s each on 16 vCPUs (AMD EPYC, Intel Xeon).", "HSE06 single point, 3 runs (162 atoms): 502 to 911 s each on 16 vCPUs (AMD EPYC, Intel Xeon)."]}